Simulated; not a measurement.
{"formula": "Y2MnPt4Ga3", "space_group": "P-4m2", "property": "electric field gradients and quadrupole couplings", "method": {"name": "r²SCAN", "program": "dft", "known_error": "These runs use the DFT code's usual PAW data, as the ground state did."}, "notes": ["The gradients are for atoms at rest. Vzz is the tensor's principal value of largest size. A coupling is the size of eQVzz/h, for the isotope's tabulated quadrupole moment Q (Stone, IAEA, INDC(NDS)-0833, 2021). A site's number counts its element's sites in the structure's order.", "Spin–orbit coupling is left out, which can move the gradients at and beside Pt. In our tests it moved some heavy elements' by next to nothing, and Bi's in Bi₂Se₃ by over half.", "The gradients are those of the magnetic state, whose order, uneven filling of the orbitals or slight distortion can give a site a gradient or an asymmetry that the structure's symmetry forbids. Where it makes a site's atoms differ, the largest is given. An NQR line leaves out the hyperfine field of that order, which would split it.", "The remaining notes are on the crystal's structure and ground state.", "r²SCAN can give a metal moments that are too large, or that the real one lacks, and can choose the wrong order."], "caution": "Some of these results are doubtful; see the notes after them.", "values": {"sites": {"Y": {"Vzz_1e21_V_per_m2": 4.62, "asymmetry": 0.31}, "Mn": {"Vzz_1e21_V_per_m2": -1.92, "asymmetry": 0.0, "isotope": "55Mn", "quadrupole_coupling_size_MHz": 15.3, "highest_NQR_line_MHz": 4.59}, "Pt1": {"Vzz_1e21_V_per_m2": 4.55, "asymmetry": 0.0, "Vzz_axis": "along c"}, "Pt2": {"Vzz_1e21_V_per_m2": 5.33, "asymmetry": 0.0, "Vzz_axis": "along c"}, "Pt3": {"Vzz_1e21_V_per_m2": 11.1, "asymmetry": 0.67, "Vzz_axis": "at right angles to c"}, "Ga1": {"Vzz_1e21_V_per_m2": -1.44, "asymmetry": 0.0, "isotope": "69Ga", "quadrupole_coupling_size_MHz": 5.95, "highest_NQR_line_MHz": 2.98}, "Ga2": {"Vzz_1e21_V_per_m2": -5.25, "asymmetry": 0.09, "isotope": "69Ga", "quadrupole_coupling_size_MHz": 21.7, "highest_NQR_line_MHz": 10.9}}}, "structure": {"cell": {"a": 4.073, "c": 11.032}, "sites": [["Y", "2g", 0, 0.5, 0.2513], ["Mn", "1a", 0, 0, 0], ["Pt", "1c", 0.5, 0.5, 0.5], ["Pt", "1d", 0, 0, 0.5], ["Pt", "2g", 0, 0.5, 0.8554], ["Ga", "1b", 0.5, 0.5, 0], ["Ga", "2g", 0, 0.5, 0.6334]], "relaxed_in": "r²SCAN", "starting_structure": "a calculated one from the Alexandria database"}, "ground_state": {"method": "r²SCAN", "program": "dft", "energy_above_hull_meV_per_atom": 42, "magnetic_order": "antiferromagnetic"}, "notes_on_the_results": {"notes": ["At Pt1, a coarser mesh of k-points changes the gradient by 9%.", "By Löwdin's projections in the DFT code, Pt1's d orbitals hold 8.97 electrons, and dxy + dx²−y² − (dxz + dyz)/2 − dz² is −0.06, with z along the axis of Vzz; Pt2's d orbitals hold 8.97 electrons, and dxy + dx²−y² − (dxz + dyz)/2 − dz² is −0.05, with z along the axis of Vzz; Pt3's d orbitals hold 9.03 electrons, and dxy + dx²−y² − (dxz + dyz)/2 − dz² is −0.03, with z along the axis of Vzz. These counts move charge from anions to cations, so they compare only between sites with like neighbours, and to about 0.03 electron. A positive imbalance makes Vzz more positive, but uneven p orbitals, which aren't counted, often outweigh it.", "The gradient at Pt1, Pt2 and Pt3 is what is left of large parts that cancel.", "At Y, Mn, Ga1 and Ga2, a coarser mesh of k-points may change the gradient by up to a quarter, or by 0.04 × 10²¹ V/m² where it is small.", "We haven't compared a gradient at Pt1, Pt2 and Pt3 with measurement, so the known error doesn't cover it."]}, "run_times": {"this_property": ["r²SCAN single point with electric field gradients (20 atoms, 512 k-points, spin-polarised): 3.9 min on 16 vCPUs (Intel Xeon).", "r²SCAN single point with electric field gradients on a coarser k-mesh as a check (20 atoms, 243 k-points, spin-polarised): 3.5 min on 4 vCPUs (Intel Xeon).", "r²SCAN single point (20 atoms, 243 k-points, spin-polarised): 74 s on 16 vCPUs (AMD EPYC).", "Together these used 96 vCPU-minutes."]}}